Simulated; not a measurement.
{"series": "Exchange of hydroxide, oxide or water for C₂H₅NO₂, to give Mo(VI) with 2 × glycinate, at a net charge of q", "what_changes": "the net charge q, by protons", "about": "These values are gathered from the members' own records, and the series may have further members that aren't given here. A pair of members is compared in the methods that have both. The methods disagree on it if two put it in opposite orders, each by more than any stated margin, and it's otherwise too close to tell if one is within that margin. Signs are counted likewise. A percentage is null where the mean size is within the margin. Agreement between methods doesn't show that they're right.", "quantities": [{"quantity": "log₁₀ K of exchange, with 12 outer waters", "methods_and_checks": ["Single points in def2-TZVPD and SMD water, with any CCSD(T) in a local approximation (DLPNO) and near its basis limit, on B3LYP-D4's structures and vibrations of the lowest forms that a learned potential proposed, at 25 °C. Any CCSD(T) has ωB97M-V's outer waters. All methods share their arrangements, which scatter by about 6 kJ/mol a solute, so small differences between members may be chance. We found too few measured constants of this sort to check it. As a rough guide, this is the check of our binding constants. Against 553 binding constants that were measured, or follow from measured constants, ωB97M-V's values with 12 outer waters were 2.5 powers of ten off on average (50% of their mean size), with a mean error of +1.8.", "The local approximation can err more for a metal's oxo ions than for other species. On seven such reactions it was within 0.04 eV of canonical CCSD(T) for four, and off by 1.0, 2.2 and 2.3 powers of ten for the rest, the last being for HMnO₄'s pKa with no outer waters, which it puts at −2.0 against the canonical −4.3 (about 50% off)."], "members": [{"member": "q = 0", "note": "[MoO₂(C₂H₄NO₂)(OH)(H₂O)] + C₂H₅NO₂ ⇌ [MoO₂(C₂H₄NO₂)(C₂H₅NO₂)(OH)] + H₂O.", "ωB97M-V": 1.1, "PBE0-D3(BJ)": 1.6, "r²SCAN-D4": 0.7, "CCSD(T)": 1.2}, {"member": "q = −1", "note": "[MoO₃(C₂H₄NO₂)(H₂O)]⁻ + C₂H₅NO₂ ⇌ [MoO₃(C₂H₄NO₂)(C₂H₅NO₂)]⁻ + H₂O.", "ωB97M-V": 0.4, "PBE0-D3(BJ)": -0.3, "r²SCAN-D4": -1.0, "CCSD(T)": -0.3}, {"member": "q = −2", "note": "[MoO₃(C₂H₄NO₂)(OH)]²⁻ + C₂H₅NO₂ ⇌ [MoO₃(C₂H₄NO₂)₂]²⁻ + H₂O.", "PBE0-D3(BJ)": 3.6, "r²SCAN-D4": 4.7}]}, {"quantity": "log₁₀ K of exchange, with no outer waters", "methods_and_checks": ["Single points in def2-TZVPD and SMD water, with any CCSD(T) in a local approximation (DLPNO) and near its basis limit, on B3LYP-D4's structures and vibrations of the lowest forms that a learned potential proposed, at 25 °C. Each species' form was chosen by ωB97M-V, allowing for outer waters, and so needn't be its lowest without them, or in another method. We found too few measured constants of this sort to check it. As a rough guide, this is the check of our binding constants. Against 553 binding constants that were measured, or follow from measured constants, ωB97M-V's values with no outer waters were 9.3 powers of ten off on average (185% of their mean size), with a mean error of +9.3.", "The local approximation can err more for a metal's oxo ions than for other species. On seven such reactions it was within 0.04 eV of canonical CCSD(T) for four, and off by 1.0, 2.2 and 2.3 powers of ten for the rest, the last being for HMnO₄'s pKa with no outer waters, which it puts at −2.0 against the canonical −4.3 (about 50% off)."], "members": [{"member": "q = 0", "note": "[MoO₂(C₂H₄NO₂)(OH)(H₂O)] + C₂H₅NO₂ ⇌ [MoO₂(C₂H₄NO₂)(C₂H₅NO₂)(OH)] + H₂O.", "ωB97M-V": 3.7, "PBE0-D3(BJ)": 4.1, "r²SCAN-D4": 4.6, "LC-ωPBE-D3(BJ)": 3.9, "CCSD(T)": 3.9}, {"member": "q = −1", "note": "[MoO₃(C₂H₄NO₂)(H₂O)]⁻ + C₂H₅NO₂ ⇌ [MoO₃(C₂H₄NO₂)(C₂H₅NO₂)]⁻ + H₂O.", "ωB97M-V": 1.1, "PBE0-D3(BJ)": 1.5, "r²SCAN-D4": 1.4, "LC-ωPBE-D3(BJ)": 1.4, "CCSD(T)": 0.4}, {"member": "q = −2", "note": "[MoO₃(C₂H₄NO₂)(OH)]²⁻ + C₂H₅NO₂ ⇌ [MoO₃(C₂H₄NO₂)₂]²⁻ + H₂O.", "ωB97M-V": 4.6, "PBE0-D3(BJ)": 3.1, "r²SCAN-D4": 3.0, "LC-ωPBE-D3(BJ)": 4.6}]}, {"quantity": "the product's shortest bond from the centre to that ligand, in Å", "methods_and_checks": ["B3LYP-D4 in C-PCM water, with no outer waters. Each species' form was chosen by ωB97M-V, allowing for outer waters, and so needn't be its lowest without them, or in another method."], "members": [{"member": "q = 0", "note": "In [MoO₂(C₂H₄NO₂)(C₂H₅NO₂)(OH)].", "B3LYP-D4": 2.06}, {"member": "q = −1", "note": "In [MoO₃(C₂H₄NO₂)(C₂H₅NO₂)]⁻.", "B3LYP-D4": 2.172}, {"member": "q = −2", "note": "In [MoO₃(C₂H₄NO₂)₂]²⁻.", "B3LYP-D4": 2.211}]}]}